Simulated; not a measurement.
{"formula": "LiFePO4", "space_group": "Pnma", "property": "the electronic and static permittivities, Born charges and optical vibrations at Γ", "method": {"name": "the dielectric response, starting from the crystal as relaxed in r²SCAN+D4", "program": "our DFT code", "run_in": "PBEsol+U", "as_run": ["Perturbation theory here doesn't take r²SCAN+D4 with spin, so the crystal was relaxed again in PBEsol+U, with a U of 3.5 eV on Fe. Its cell is then 1.7% larger, and its gap on the k-mesh is 3.25 eV."], "in_general": "Perturbation theory gives the electronic permittivity and Born charges, without dispersion corrections. Where it can't take the ground state's functional, the crystal is relaxed in another. Harmonic vibrations give the ions' part. Against measurements, r²SCAN's electronic permittivity was typically 5% off (HSE06's 2%), at worst 31% high or 66% low, and the top frequency 3%. Across 120 crystals, r²SCAN's static permittivity was typically 4% off below 20, and 21% above. Our DFT code gives the electrons' response and force constants. A repeat uses VASP. Our own scripts take slopes where VASP gives only forces or Berry phases, impose symmetry and sum rules, find the modes, and apply Gonze and Lee's formulas.", "caveats": ["In our tests on other crystals, without a U, PBEsol's electronic permittivity was typically 10% above measurement, and more at narrow gaps."]}, "notes": ["Our DFT code calculated the response to a field and the vibrations at Γ by perturbation theory in PBEsol+U, for the relaxed crystal, in its magnetic order."], "structure": {"cell": {"a": 10.244, "b": 5.973, "c": 4.656}, "sites": [["Li", "4a", 0, 0, 0], ["Fe", "4c", 0.2187, 0.25, 0.4714], ["P", "4c", 0.4062, 0.25, 0.9188], ["O", "4c", 0.0446, 0.25, 0.7104], ["O", "4c", 0.4059, 0.25, 0.2457], ["O", "8d", 0.1657, 0.5451, 0.2858]], "relaxed_in": "r²SCAN+D4", "starting_structure": "a measured one from the Crystallography Open Database"}, "values": {"electronic_permittivity": 3.23, "static_permittivity": 8.8, "refractive_index": 1.799, "birefringence": 0.024, "lowest_optical_vibration_at_Γ_in_cm⁻¹": 83, "highest_vibration_at_Γ_without_the_longitudinal_shift_in_cm⁻¹": 1102, "highest_vibration_at_Γ_with_the_longitudinal_shift_in_cm⁻¹": 1137}, "notes_on_the_results": {"notes": ["Perturbation theory here doesn't take r²SCAN+D4 with spin, so the crystal was relaxed again in PBEsol+U, with a U of 3.5 eV on Fe. Its cell is then 1.7% larger, and its gap on the k-mesh is 3.25 eV. In our tests on other crystals, without a U, PBEsol's electronic permittivity was typically 10% above measurement, and more at narrow gaps.", "Electronic permittivity ε∞, with the ions held: 3.24 along a, 3.28 along b and 3.19 along c, with a mean of 3.23. Well below the gap and above the vibrations, the mean gives a refractive index of 1.799, and the birefringence is 0.024.", "Born charges in e, as means over directions: Li +1.12 (principal values +0.84, +1.17 and +1.35), Fe +2.39 (principal values +2.06, +2.50 and +2.60), P +3.44, O1 −1.70 (principal values −2.46, −1.37 and −1.27), O2 −1.64 (principal values −2.41, −1.34 and −1.19), O3 −1.81 (principal values −2.58, −1.67 and −1.16).", "Static permittivity, with the ions free and the cell held: 9.34 along a, 8.74 along b and 8.30 along c, with a mean of 8.79. Of the 5.56 that the ions add to the mean, 1.28 comes from the vibration at 226 cm⁻¹ (kinetic energy 49% Li, 27% O and 16% Fe), 0.60 from that at 343 cm⁻¹ (50% Li and 40% O) and 0.52 from that at 185 cm⁻¹ (69% O and 23% Fe). The polar vibrations' mean frequency, weighted by what each adds and taken over inverse squares, is 263 cm⁻¹.", "Optical vibrations at Γ, without the longitudinal shift, run from 83 to 1102 cm⁻¹, and number 81. The lowest one's kinetic energy is 44% O, 24% P and 22% Fe, and the highest one's 56% O and 42% P. With the field that a long polar wave brings, the highest frequency in any direction is 1137 cm⁻¹."]}, "run_times": {"this_calculation": ["Our DFT code, PBEsol+U single point, 2 runs (28 atoms, 36 k-points, spin-polarised): 56 to 69 s each on 4 vCPUs (Intel Xeon).", "Our DFT code, PBEsol+U single point (28 atoms, 140 k-points, spin-polarised): 32 s on 16 vCPUs (AMD EPYC).", "Our DFT code, PBEsol+U search for the lowest filling of the orbitals (28 atoms, 18 k-points, spin-polarised, light settings): 83 s on 4 vCPUs (Intel Xeon).", "Our DFT code, PBEsol+U relaxation (28 atoms, 36 k-points, spin-polarised, 7 steps): 1.8 min on 16 vCPUs (Intel Xeon).", "Our DFT code, PBEsol+U single point with band energies, 2 runs (28 atoms, 140 k-points, spin-polarised): 39 s (bands at 15 k-points) and 45 s (bands at 73 k-points) on 16 vCPUs (AMD EPYC).", "Our DFT code, PBEsol+U DFPT Γ-point phonons, permittivity and Born charges with their ground state (28 atoms, 36 k-points, spin-polarised): 40 min on 16 vCPUs (AMD EPYC).", "Together these used 12 vCPU-hours."]}}